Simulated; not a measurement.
{"formula": "Sr3Ga3Al2", "space_group": "Cmcm", "property": "electric field gradients and quadrupole couplings", "method": {"name": "r²SCAN", "program": "dft", "known_error": "In our tests on 74 crystals, 83 quadrupole couplings of various elements lay typically 10% from the measured ones, and within 25% four times in five, though small ones can be far off."}, "notes": ["The gradients are for atoms at rest. Vzz is the tensor's principal value of largest size. A coupling is the size of eQVzz/h, for the isotope's tabulated quadrupole moment Q (Stone, IAEA, INDC(NDS)-0833, 2021). A site's number counts its element's sites in the structure's order."], "caution": "Some of these results are doubtful; see the notes after them.", "structure": {"cell": {"a": 4.648, "b": 11.392, "c": 15.54}, "sites": [["Sr", "4c", 0, 0.1227, 0.25], ["Sr", "8f", 0, 0.4128, 0.1093], ["Ga", "4c", 0, 0.8213, 0.25], ["Ga", "8f", 0, 0.1166, 0.0331], ["Al", "8f", 0, 0.2896, 0.593]], "relaxed_in": "r²SCAN", "starting_structure": "a calculated one from the Alexandria database"}, "values": {"sites": {"Sr1": {"Vzz_1e21_V_per_m2": 1.08, "asymmetry": 0.93, "isotope": "87Sr", "quadrupole_coupling_size_MHz": 7.97, "highest_NQR_line_MHz": 1.23}, "Sr2": {"Vzz_1e21_V_per_m2": 4.23, "asymmetry": 0.12, "isotope": "87Sr", "quadrupole_coupling_size_MHz": 31.2, "highest_NQR_line_MHz": 5.2}, "Ga1": {"Vzz_1e21_V_per_m2": -1.54, "asymmetry": 0.65, "isotope": "69Ga", "quadrupole_coupling_size_MHz": 6.38, "highest_NQR_line_MHz": 3.41}, "Ga2": {"Vzz_1e21_V_per_m2": 3.87, "asymmetry": 0.08, "isotope": "69Ga", "quadrupole_coupling_size_MHz": 16.0, "highest_NQR_line_MHz": 8.01}, "Al": {"Vzz_1e21_V_per_m2": -0.56, "asymmetry": 0.71, "Vzz_axis": "at 61° to its shortest bond (to Ga)", "isotope": "27Al", "quadrupole_coupling_size_MHz": 2.0, "highest_NQR_line_MHz": 0.554}}}, "ground_state": {"method": "r²SCAN", "program": "dft", "energy_above_hull_meV_per_atom": 16, "magnetic_order": "none"}, "notes_on_the_results": {"notes": ["By Löwdin's projections, Al's p orbital along the axis of Vzz holds 0.73 electrons, and the two across it 0.69 each on average. These counts move charge from anions to cations, so they compare only between sites with like neighbours, and to about 0.03 electron. In our tests an imbalance of under 0.2 electron followed the gradient poorly.", "At Sr1, Sr2, Ga1 and Ga2, a coarser mesh of k-points may change the gradient by up to a quarter, or by 0.04 × 10²¹ V/m² where it is small.", "Where the asymmetry is near 1, Vzz's sign and axis say little."]}, "run_times": {"this_property": ["r²SCAN single point with electric field gradients, 2 runs (16 atoms): 16 s (288 k-points) and 19 s (480 k-points) on 16 vCPUs (AMD EPYC).", "r²SCAN single point (16 atoms, 288 k-points): 19 s on 16 vCPUs (AMD EPYC).", "Together these used 14 vCPU-minutes."]}}